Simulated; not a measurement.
{"formula": "Ca3V2Si3O12", "space_group": "P-1", "property": "infrared spectrum", "method": {"name": "r²SCAN+U (U = 1 eV on V), from the harmonic vibrations at Γ and the Born charges, with those charges from Berry phases, and with the electronic permittivity in PBEsol+U (U = 2.4 eV on V)", "program": "dft", "known_error": "In our tests of r²SCAN on 200 measured infrared and Raman lines of 41 crystals, half of the frequencies were within 1.6% and nine in ten within 7%, soft ones worst, but no intensity was compared with a measurement; none of those tests was on a magnet."}, "notes": ["By symmetry, the optical modes are 108Ag, seen in Raman spectra alone; and 129Au, seen in infrared spectra alone.", "Only a few kinds of bond are examined in naming a mode's motion, so it may also stretch others.", "The lines are at their harmonic, transverse frequencies. Stability away from Γ wasn't calculated. Intensities are areas, averaged over directions and for a mole of the formula as it's written. A relative one has the largest as 100, and is null where symmetry forbids the line. Only the main shares of the kinetic energy are given.", "The remaining notes are on the crystal's structure and ground state.", "In our tests on oxides, the gap in r²SCAN with a U missed measured ones by 0.5 eV on average, and was about as often too wide as too narrow.", "r²SCAN+U can choose the wrong magnetic order, or give one to a crystal that really has none.", "With a U, an order of the d orbitals can distort a crystal far more than it really does."], "caution": "Some of these results are doubtful; see the notes after them.", "structure": {"cell": {"a": 10.438, "b": 10.456, "c": 10.463, "alpha": 109.35, "beta": 109.55, "gamma": 109.42}, "sites": [["Ca", "2i", 0.1234, 0.2468, 0.3733], ["Ca", "2i", 0.1233, 0.3751, 0.7495], ["Ca", "2i", 0.2504, 0.874, 0.6253], ["Ca", "2i", 0.2517, 0.3761, 0.1258], ["Ca", "2i", 0.3763, 0.1261, 0.2513], ["Ca", "2i", 0.3756, 0.7499, 0.1254], ["V", "1a", 0, 0, 0], ["V", "1b", 0, 0, 0.5], ["V", "1c", 0, 0.5, 0], ["V", "1d", 0.5, 0, 0], ["V", "1e", 0.5, 0.5, 0], ["V", "1f", 0.5, 0, 0.5], ["V", "1g", 0, 0.5, 0.5], ["V", "1h", 0.5, 0.5, 0.5], ["Si", "2i", 0.1247, 0.7499, 0.8754], ["Si", "2i", 0.125, 0.8757, 0.2509], ["Si", "2i", 0.2504, 0.1249, 0.8754], ["Si", "2i", 0.2499, 0.6251, 0.3752], ["Si", "2i", 0.3749, 0.6248, 0.7495], ["Si", "2i", 0.3755, 0.2503, 0.625], ["O", "2i", 0.0085, 0.2028, 0.1152], ["O", "2i", 0.0091, 0.3028, 0.8914], ["O", "2i", 0.0864, 0.7022, 0.6951], ["O", "2i", 0.0877, 0.8851, 0.3941], ["O", "2i", 0.1063, 0.6166, 0.4102], ["O", "2i", 0.1085, 0.9906, 0.697], ["O", "2i", 0.1162, 0.6078, 0.914], ["O", "2i", 0.118, 0.0106, 0.2067], ["O", "2i", 0.1944, 0.4908, 0.6067], ["O", "2i", 0.195, 0.2033, 0.5877], ["O", "2i", 0.2034, 0.5874, 0.1947], ["O", "2i", 0.2035, 0.1161, 0.009], ["O", "2i", 0.2956, 0.4906, 0.3837], ["O", "2i", 0.2974, 0.305, 0.9126], ["O", "2i", 0.305, 0.8925, 0.0084], ["O", "2i", 0.3054, 0.9117, 0.2972], ["O", "2i", 0.383, 0.5864, 0.8921], ["O", "2i", 0.3839, 0.2973, 0.4914], ["O", "2i", 0.3933, 0.8031, 0.5093], ["O", "2i", 0.3945, 0.0886, 0.8856], ["O", "2i", 0.41, 0.8033, 0.7945], ["O", "2i", 0.412, 0.1066, 0.615], ["O", "2i", 0.4904, 0.3836, 0.2943], ["O", "2i", 0.4905, 0.6081, 0.1963]], "relaxed_in": "r²SCAN+U (U = 1 eV on V)", "starting_structure": "a calculated one from the Materials Project"}, "values": {"infrared_active_lines": 129, "strongest_line_cm-1": 805, "its_intensity_km_per_mol": 1645, "total_intensity_km_per_mol": 17036, "highest_polar_longitudinal_frequency_cm-1": 979, "lines": [{"frequency_cm-1": 135, "symmetry": "Au", "relative_intensity": 0, "raman_active": false, "kinetic_energy": "Ca 61%, V 21%, O 16%"}, {"frequency_cm-1": 137, "symmetry": "Au", "relative_intensity": 0, "raman_active": false, "kinetic_energy": "Ca 64%, V 19%, O 16%"}, {"frequency_cm-1": 138, "symmetry": "Au", "relative_intensity": 0, "raman_active": false, "kinetic_energy": "Ca 64%, V 19%, O 16%"}, {"frequency_cm-1": 144, "symmetry": "Au", "relative_intensity": 0, "raman_active": false, "kinetic_energy": "Ca 59%, V 23%"}, {"frequency_cm-1": 144, "symmetry": "Au", "relative_intensity": 0, "raman_active": false, "kinetic_energy": "Ca 59%, V 23%"}, {"frequency_cm-1": 145, "symmetry": "Au", "relative_intensity": 0, "raman_active": false, "kinetic_energy": "Ca 54%, V 24%, O 17%"}, {"frequency_cm-1": 150, "symmetry": "Au", "relative_intensity": 2, "raman_active": false, "kinetic_energy": "O 39%, V 28%, Si 17%"}, {"frequency_cm-1": 152, "symmetry": "Au", "relative_intensity": 2, "raman_active": false, "kinetic_energy": "O 42%, V 29%, Si 18%"}, {"frequency_cm-1": 155, "symmetry": "Au", "relative_intensity": 0, "raman_active": false, "kinetic_energy": "O 42%, V 31%, Si 19%"}, {"frequency_cm-1": 157, "symmetry": "Ag", "relative_intensity": null, "raman_active": true, "kinetic_energy": "Ca 88%"}, {"frequency_cm-1": 158, "symmetry": "Au", "relative_intensity": 0, "raman_active": false, "kinetic_energy": "O 54%, V 35%"}, {"frequency_cm-1": 160, "symmetry": "Ag", "relative_intensity": null, "raman_active": true, "kinetic_energy": "Ca 85%"}, {"frequency_cm-1": 164, "symmetry": "Ag", "relative_intensity": null, "raman_active": true, "kinetic_energy": "Ca 81%"}, {"frequency_cm-1": 165, "symmetry": "Ag", "relative_intensity": null, "raman_active": true, "kinetic_energy": "Ca 79%, O 16%"}, {"frequency_cm-1": 167, "symmetry": "Ag", "relative_intensity": null, "raman_active": true, "kinetic_energy": "Ca 72%, O 19%"}, {"frequency_cm-1": 170, "symmetry": "Ag", "relative_intensity": null, "raman_active": true, "kinetic_energy": "Ca 62%, O 26%"}, {"frequency_cm-1": 170, "symmetry": "Ag", "relative_intensity": null, "raman_active": true, "kinetic_energy": "Ca 62%, O 25%"}, {"frequency_cm-1": 170, "symmetry": "Au", "relative_intensity": 0, "raman_active": false, "kinetic_energy": "Ca 38%, V 35%, O 21%"}, {"frequency_cm-1": 171, "symmetry": "Ag", "relative_intensity": null, "raman_active": true, "kinetic_energy": "Ca 75%, O 18%"}, {"frequency_cm-1": 171, "symmetry": "Au", "relative_intensity": 0, "raman_active": false, "kinetic_energy": "Ca 41%, V 34%, O 20%"}, {"frequency_cm-1": 173, "symmetry": "Au", "relative_intensity": 0, "raman_active": false, "kinetic_energy": "Ca 37%, V 33%, O 23%"}, {"frequency_cm-1": 175, "symmetry": "Ag", "relative_intensity": null, "raman_active": true, "kinetic_energy": "Ca 53%, O 32%"}, {"frequency_cm-1": 177, "symmetry": "Ag", "relative_intensity": null, "raman_active": true, "kinetic_energy": "Ca 81%"}, {"frequency_cm-1": 179, "symmetry": "Ag", "relative_intensity": null, "raman_active": true, "kinetic_energy": "Ca 83%"}, {"frequency_cm-1": 181, "symmetry": "Ag", "relative_intensity": null, "raman_active": true, "kinetic_energy": "Ca 79%, O 16%"}, {"frequency_cm-1": 189, "symmetry": "Au", "relative_intensity": 4, "raman_active": false, "kinetic_energy": "Ca 64%, O 20%"}, {"frequency_cm-1": 189, "symmetry": "Au", "relative_intensity": 4, "raman_active": false, "kinetic_energy": "Ca 64%, O 21%"}, {"frequency_cm-1": 190, "symmetry": "Au", "relative_intensity": 4, "raman_active": false, "kinetic_energy": "Ca 65%, O 21%"}, {"frequency_cm-1": 193, "symmetry": "Au", "relative_intensity": 0, "raman_active": false, "kinetic_energy": "V 43%, O 35%, Si 18%"}, {"frequency_cm-1": 193, "symmetry": "Au", "relative_intensity": 0, "raman_active": false, "kinetic_energy": "V 41%, O 34%, Si 18%"}, {"frequency_cm-1": 195, "symmetry": "Ag", "relative_intensity": null, "raman_active": true, "kinetic_energy": "O 63%, Si 27%", "motion": "shifts SiO₄ groups"}, {"frequency_cm-1": 203, "symmetry": "Ag", "relative_intensity": null, "raman_active": true, "kinetic_energy": "O 55%, Si 23%, Ca 21%", "motion": "shifts SiO₄ groups"}, {"frequency_cm-1": 207, "symmetry": "Au", "relative_intensity": 7, "raman_active": false, "kinetic_energy": "Ca 38%, O 32%, Si 20%"}, {"frequency_cm-1": 209, "symmetry": "Au", "relative_intensity": 4, "raman_active": false, "kinetic_energy": "Ca 34%, O 31%, Si 21%"}, {"frequency_cm-1": 210, "symmetry": "Au", "relative_intensity": 3, "raman_active": false, "kinetic_energy": "Ca 33%, O 29%, Si 20%"}, {"frequency_cm-1": 212, "symmetry": "Au", "relative_intensity": 0, "raman_active": false, "kinetic_energy": "V 30%, Ca 27%, O 25%"}, {"frequency_cm-1": 212, "symmetry": "Ag", "relative_intensity": null, "raman_active": true, "kinetic_energy": "O 59%, Si 26%, Ca 15%", "motion": "shifts SiO₄ groups"}, {"frequency_cm-1": 215, "symmetry": "Au", "relative_intensity": 2, "raman_active": false, "kinetic_energy": "Ca 29%, O 26%, V 26%"}, {"frequency_cm-1": 216, "symmetry": "Au", "relative_intensity": 2, "raman_active": false, "kinetic_energy": "Ca 27%, V 27%, O 27%"}, {"frequency_cm-1": 223, "symmetry": "Ag", "relative_intensity": null, "raman_active": true, "kinetic_energy": "O 65%, Si 24%", "motion": "shifts SiO₄ groups"}, {"frequency_cm-1": 223, "symmetry": "Ag", "relative_intensity": null, "raman_active": true, "kinetic_energy": "O 65%, Si 23%", "motion": "shifts SiO₄ groups"}, {"frequency_cm-1": 226, "symmetry": "Ag", "relative_intensity": null, "raman_active": true, "kinetic_energy": "O 63%, Si 23%", "motion": "shifts SiO₄ groups"}, {"frequency_cm-1": 227, "symmetry": "Ag", "relative_intensity": null, "raman_active": true, "kinetic_energy": "O 50%, Ca 43%"}, {"frequency_cm-1": 228, "symmetry": "Ag", "relative_intensity": null, "raman_active": true, "kinetic_energy": "O 49%, Ca 45%"}, {"frequency_cm-1": 229, "symmetry": "Ag", "relative_intensity": null, "raman_active": true, "kinetic_energy": "O 50%, Ca 43%"}, {"frequency_cm-1": 247, "symmetry": "Au", "relative_intensity": 0, "raman_active": false, "kinetic_energy": "V 39%, Ca 30%, O 25%"}, {"frequency_cm-1": 248, "symmetry": "Au", "relative_intensity": 0, "raman_active": false, "kinetic_energy": "V 34%, Ca 30%, O 26%"}, {"frequency_cm-1": 249, "symmetry": "Au", "relative_intensity": 0, "raman_active": false, "kinetic_energy": "V 31%, Ca 30%, O 27%"}, {"frequency_cm-1": 249, "symmetry": "Au", "relative_intensity": 0, "raman_active": false, "kinetic_energy": "V 32%, Ca 28%, O 24%"}, {"frequency_cm-1": 250, "symmetry": "Au", "relative_intensity": 0, "raman_active": false, "kinetic_energy": "Ca 30%, V 28%, O 25%"}, {"frequency_cm-1": 250, "symmetry": "Au", "relative_intensity": 0, "raman_active": false, "kinetic_energy": "V 62%, O 25%"}, {"frequency_cm-1": 252, "symmetry": "Au", "relative_intensity": 0, "raman_active": false, "kinetic_energy": "Ca 30%, O 26%, Si 23%"}, {"frequency_cm-1": 253, "symmetry": "Au", "relative_intensity": 0, "raman_active": false, "kinetic_energy": "V 54%, Ca 29%, O 16%"}, {"frequency_cm-1": 254, "symmetry": "Au", "relative_intensity": 0, "raman_active": false, "kinetic_energy": "V 50%, Ca 29%, O 19%"}, {"frequency_cm-1": 257, "symmetry": "Ag", "relative_intensity": null, "raman_active": true, "kinetic_energy": "Ca 43%, O 40%, Si 18%"}, {"frequency_cm-1": 258, "symmetry": "Ag", "relative_intensity": null, "raman_active": true, "kinetic_energy": "Ca 41%, O 41%, Si 18%"}, {"frequency_cm-1": 259, "symmetry": "Ag", "relative_intensity": null, "raman_active": true, "kinetic_energy": "Ca 41%, O 41%, Si 18%"}, {"frequency_cm-1": 262, "symmetry": "Ag", "relative_intensity": null, "raman_active": true, "kinetic_energy": "O 57%, Ca 39%"}, {"frequency_cm-1": 264, "symmetry": "Au", "relative_intensity": 0, "raman_active": false, "kinetic_energy": "V 47%, O 40%"}, {"frequency_cm-1": 264, "symmetry": "Ag", "relative_intensity": null, "raman_active": true, "kinetic_energy": "O 72%, Ca 19%", "motion": "turns SiO₄ groups"}, {"frequency_cm-1": 265, "symmetry": "Ag", "relative_intensity": null, "raman_active": true, "kinetic_energy": "Ca 50%, O 49%"}, {"frequency_cm-1": 267, "symmetry": "Au", "relative_intensity": 0, "raman_active": false, "kinetic_energy": "O 42%, V 35%, Ca 20%"}, {"frequency_cm-1": 268, "symmetry": "Ag", "relative_intensity": null, "raman_active": true, "kinetic_energy": "O 60%, Si 28%", "motion": "shifts SiO₄ groups"}, {"frequency_cm-1": 268, "symmetry": "Ag", "relative_intensity": null, "raman_active": true, "kinetic_energy": "O 63%, Si 29%", "motion": "shifts SiO₄ groups"}, {"frequency_cm-1": 269, "symmetry": "Au", "relative_intensity": 0, "raman_active": false, "kinetic_energy": "V 44%, O 37%, Ca 17%"}, {"frequency_cm-1": 271, "symmetry": "Au", "relative_intensity": 0, "raman_active": false, "kinetic_energy": "Ca 71%, O 28%"}, {"frequency_cm-1": 273, "symmetry": "Ag", "relative_intensity": null, "raman_active": true, "kinetic_energy": "O 48%, Ca 31%, Si 21%"}, {"frequency_cm-1": 276, "symmetry": "Au", "relative_intensity": 0, "raman_active": false, "kinetic_energy": "O 62%, V 22%"}, {"frequency_cm-1": 277, "symmetry": "Au", "relative_intensity": 0, "raman_active": false, "kinetic_energy": "O 63%, V 21%"}, {"frequency_cm-1": 279, "symmetry": "Au", "relative_intensity": 0, "raman_active": false, "kinetic_energy": "O 64%, V 17%"}, {"frequency_cm-1": 286, "symmetry": "Ag", "relative_intensity": null, "raman_active": true, "kinetic_energy": "O 97%", "motion": "turns SiO₄ groups"}, {"frequency_cm-1": 286, "symmetry": "Ag", "relative_intensity": null, "raman_active": true, "kinetic_energy": "O 97%", "motion": "turns SiO₄ groups"}, {"frequency_cm-1": 290, "symmetry": "Au", "relative_intensity": 0, "raman_active": false, "kinetic_energy": "O 42%, Ca 40%"}, {"frequency_cm-1": 291, "symmetry": "Au", "relative_intensity": 0, "raman_active": false, "kinetic_energy": "O 43%, Ca 39%"}, {"frequency_cm-1": 297, "symmetry": "Ag", "relative_intensity": null, "raman_active": true, "kinetic_energy": "O 77%"}, {"frequency_cm-1": 300, "symmetry": "Ag", "relative_intensity": null, "raman_active": true, "kinetic_energy": "O 58%, Ca 35%"}, {"frequency_cm-1": 300, "symmetry": "Au", "relative_intensity": 0, "raman_active": false, "kinetic_energy": "V 37%, O 36%, Ca 19%"}, {"frequency_cm-1": 300, "symmetry": "Ag", "relative_intensity": null, "raman_active": true, "kinetic_energy": "O 63%, Ca 31%"}, {"frequency_cm-1": 302, "symmetry": "Au", "relative_intensity": 0, "raman_active": false, "kinetic_energy": "V 38%, O 35%, Ca 19%"}, {"frequency_cm-1": 303, "symmetry": "Au", "relative_intensity": 0, "raman_active": false, "kinetic_energy": "V 35%, O 35%, Ca 21%"}, {"frequency_cm-1": 303, "symmetry": "Ag", "relative_intensity": null, "raman_active": true, "kinetic_energy": "O 64%, Ca 30%"}, {"frequency_cm-1": 305, "symmetry": "Ag", "relative_intensity": null, "raman_active": true, "kinetic_energy": "O 83%"}, {"frequency_cm-1": 308, "symmetry": "Ag", "relative_intensity": null, "raman_active": true, "kinetic_energy": "O 83%"}, {"frequency_cm-1": 315, "symmetry": "Au", "relative_intensity": 0, "raman_active": false, "kinetic_energy": "O 60%"}, {"frequency_cm-1": 316, "symmetry": "Au", "relative_intensity": 0, "raman_active": false, "kinetic_energy": "O 61%"}, {"frequency_cm-1": 317, "symmetry": "Ag", "relative_intensity": null, "raman_active": true, "kinetic_energy": "O 58%, Si 39%", "motion": "shifts SiO₄ groups"}, {"frequency_cm-1": 317, "symmetry": "Au", "relative_intensity": 0, "raman_active": false, "kinetic_energy": "O 62%"}, {"frequency_cm-1": 319, "symmetry": "Ag", "relative_intensity": null, "raman_active": true, "kinetic_energy": "O 57%, Si 40%", "motion": "shifts SiO₄ groups"}, {"frequency_cm-1": 319, "symmetry": "Ag", "relative_intensity": null, "raman_active": true, "kinetic_energy": "O 58%, Si 40%", "motion": "shifts SiO₄ groups"}, {"frequency_cm-1": 324, "symmetry": "Au", "relative_intensity": 0, "raman_active": false, "kinetic_energy": "O 57%, Si 36%", "motion": "shifts SiO₄ groups"}, {"frequency_cm-1": 328, "symmetry": "Au", "relative_intensity": 23, "raman_active": false, "kinetic_energy": "O 59%, V 37%"}, {"frequency_cm-1": 329, "symmetry": "Au", "relative_intensity": 32, "raman_active": false, "kinetic_energy": "O 52%, V 41%"}, {"frequency_cm-1": 333, "symmetry": "Au", "relative_intensity": 26, "raman_active": false, "kinetic_energy": "O 59%, V 36%"}, {"frequency_cm-1": 337, "symmetry": "Ag", "relative_intensity": null, "raman_active": true, "kinetic_energy": "O 69%, Ca 26%"}, {"frequency_cm-1": 338, "symmetry": "Ag", "relative_intensity": null, "raman_active": true, "kinetic_energy": "O 83%", "motion": "turns SiO₄ groups"}, {"frequency_cm-1": 339, "symmetry": "Ag", "relative_intensity": null, "raman_active": true, "kinetic_energy": "O 83%", "motion": "turns SiO₄ groups"}, {"frequency_cm-1": 340, "symmetry": "Au", "relative_intensity": 14, "raman_active": false, "kinetic_energy": "O 80%", "motion": "turns SiO₄ groups"}, {"frequency_cm-1": 341, "symmetry": "Au", "relative_intensity": 16, "raman_active": false, "kinetic_energy": "O 78%", "motion": "turns SiO₄ groups"}, {"frequency_cm-1": 341, "symmetry": "Ag", "relative_intensity": null, "raman_active": true, "kinetic_energy": "O 75%, Ca 20%"}, {"frequency_cm-1": 343, "symmetry": "Au", "relative_intensity": 23, "raman_active": false, "kinetic_energy": "O 73%"}, {"frequency_cm-1": 343, "symmetry": "Ag", "relative_intensity": null, "raman_active": true, "kinetic_energy": "O 71%, Ca 24%"}, {"frequency_cm-1": 344, "symmetry": "Ag", "relative_intensity": null, "raman_active": true, "kinetic_energy": "O 55%, Ca 40%"}, {"frequency_cm-1": 345, "symmetry": "Au", "relative_intensity": 1, "raman_active": false, "kinetic_energy": "O 48%, V 42%"}, {"frequency_cm-1": 346, "symmetry": "Au", "relative_intensity": 2, "raman_active": false, "kinetic_energy": "O 53%, V 37%"}, {"frequency_cm-1": 349, "symmetry": "Ag", "relative_intensity": null, "raman_active": true, "kinetic_energy": "O 91%", "motion": "turns SiO₄ groups"}, {"frequency_cm-1": 350, "symmetry": "Ag", "relative_intensity": null, "raman_active": true, "kinetic_energy": "O 86%", "motion": "turns SiO₄ groups"}, {"frequency_cm-1": 352, "symmetry": "Ag", "relative_intensity": null, "raman_active": true, "kinetic_energy": "O 93%", "motion": "turns SiO₄ groups"}, {"frequency_cm-1": 353, "symmetry": "Ag", "relative_intensity": null, "raman_active": true, "kinetic_energy": "O 87%", "motion": "turns SiO₄ groups"}, {"frequency_cm-1": 355, "symmetry": "Ag", "relative_intensity": null, "raman_active": true, "kinetic_energy": "O 86%", "motion": "turns SiO₄ groups"}, {"frequency_cm-1": 355, "symmetry": "Ag", "relative_intensity": null, "raman_active": true, "kinetic_energy": "O 92%", "motion": "turns SiO₄ groups"}, {"frequency_cm-1": 358, "symmetry": "Au", "relative_intensity": 2, "raman_active": false, "kinetic_energy": "O 71%, V 21%", "motion": "turns SiO₄ groups"}, {"frequency_cm-1": 359, "symmetry": "Au", "relative_intensity": 0, "raman_active": false, "kinetic_energy": "O 70%, V 23%", "motion": "turns SiO₄ groups"}, {"frequency_cm-1": 364, "symmetry": "Au", "relative_intensity": 0, "raman_active": false, "kinetic_energy": "O 73%, V 19%", "motion": "turns SiO₄ groups"}, {"frequency_cm-1": 365, "symmetry": "Au", "relative_intensity": 3, "raman_active": false, "kinetic_energy": "O 49%, V 36%"}, {"frequency_cm-1": 369, "symmetry": "Ag", "relative_intensity": null, "raman_active": true, "kinetic_energy": "O 100%", "motion": "turns SiO₄ groups"}, {"frequency_cm-1": 370, "symmetry": "Au", "relative_intensity": 3, "raman_active": false, "kinetic_energy": "O 51%, V 37%"}, {"frequency_cm-1": 371, "symmetry": "Au", "relative_intensity": 0, "raman_active": false, "kinetic_energy": "O 53%, V 31%"}, {"frequency_cm-1": 372, "symmetry": "Au", "relative_intensity": 3, "raman_active": false, "kinetic_energy": "O 78%", "motion": "bends SiO₄ groups"}, {"frequency_cm-1": 373, "symmetry": "Au", "relative_intensity": 2, "raman_active": false, "kinetic_energy": "O 78%", "motion": "bends SiO₄ groups"}, {"frequency_cm-1": 377, "symmetry": "Ag", "relative_intensity": null, "raman_active": true, "kinetic_energy": "O 80%, Ca 19%", "motion": "bends SiO₄ groups"}, {"frequency_cm-1": 378, "symmetry": "Ag", "relative_intensity": null, "raman_active": true, "kinetic_energy": "O 76%, Ca 23%"}, {"frequency_cm-1": 378, "symmetry": "Au", "relative_intensity": 9, "raman_active": false, "kinetic_energy": "O 64%, V 23%"}, {"frequency_cm-1": 378, "symmetry": "Au", "relative_intensity": 24, "raman_active": false, "kinetic_energy": "O 58%, V 23%"}, {"frequency_cm-1": 381, "symmetry": "Au", "relative_intensity": 40, "raman_active": false, "kinetic_energy": "O 47%, V 26%, Ca 22%"}, {"frequency_cm-1": 382, "symmetry": "Au", "relative_intensity": 29, "raman_active": false, "kinetic_energy": "O 53%, V 27%"}, {"frequency_cm-1": 385, "symmetry": "Au", "relative_intensity": 2, "raman_active": false, "kinetic_energy": "O 60%, V 29%"}, {"frequency_cm-1": 387, "symmetry": "Au", "relative_intensity": 11, "raman_active": false, "kinetic_energy": "O 50%, V 34%"}, {"frequency_cm-1": 389, "symmetry": "Au", "relative_intensity": 41, "raman_active": false, "kinetic_energy": "O 44%, V 30%, Ca 21%"}, {"frequency_cm-1": 410, "symmetry": "Au", "relative_intensity": 0, "raman_active": false, "kinetic_energy": "O 53%, V 42%", "motion": "stretches V–O"}, {"frequency_cm-1": 413, "symmetry": "Au", "relative_intensity": 0, "raman_active": false, "kinetic_energy": "O 53%, V 42%", "motion": "stretches V–O"}, {"frequency_cm-1": 417, "symmetry": "Au", "relative_intensity": 0, "raman_active": false, "kinetic_energy": "O 54%, V 41%", "motion": "stretches V–O"}, {"frequency_cm-1": 417, "symmetry": "Ag", "relative_intensity": null, "raman_active": true, "kinetic_energy": "O 90%", "motion": "bends SiO₄ groups"}, {"frequency_cm-1": 419, "symmetry": "Au", "relative_intensity": 0, "raman_active": false, "kinetic_energy": "O 67%, V 28%", "motion": "stretches V–O"}, {"frequency_cm-1": 422, "symmetry": "Au", "relative_intensity": 1, "raman_active": false, "kinetic_energy": "O 69%, V 27%", "motion": "stretches V–O"}, {"frequency_cm-1": 428, "symmetry": "Au", "relative_intensity": 15, "raman_active": false, "kinetic_energy": "O 94%", "motion": "bends SiO₄ groups"}, {"frequency_cm-1": 428, "symmetry": "Au", "relative_intensity": 18, "raman_active": false, "kinetic_energy": "O 93%", "motion": "bends SiO₄ groups"}, {"frequency_cm-1": 431, "symmetry": "Au", "relative_intensity": 20, "raman_active": false, "kinetic_energy": "O 92%", "motion": "bends SiO₄ groups"}, {"frequency_cm-1": 440, "symmetry": "Au", "relative_intensity": 0, "raman_active": false, "kinetic_energy": "O 78%, V 20%", "motion": "bends SiO₄ groups"}, {"frequency_cm-1": 441, "symmetry": "Ag", "relative_intensity": null, "raman_active": true, "kinetic_energy": "O 90%", "motion": "bends SiO₄ groups"}, {"frequency_cm-1": 442, "symmetry": "Ag", "relative_intensity": null, "raman_active": true, "kinetic_energy": "O 91%", "motion": "bends SiO₄ groups"}, {"frequency_cm-1": 442, "symmetry": "Au", "relative_intensity": 0, "raman_active": false, "kinetic_energy": "O 82%", "motion": "bends SiO₄ groups"}, {"frequency_cm-1": 444, "symmetry": "Ag", "relative_intensity": null, "raman_active": true, "kinetic_energy": "O 92%", "motion": "bends SiO₄ groups"}, {"frequency_cm-1": 446, "symmetry": "Ag", "relative_intensity": null, "raman_active": true, "kinetic_energy": "O 92%", "motion": "bends SiO₄ groups"}, {"frequency_cm-1": 446, "symmetry": "Ag", "relative_intensity": null, "raman_active": true, "kinetic_energy": "O 92%", "motion": "bends SiO₄ groups"}, {"frequency_cm-1": 448, "symmetry": "Ag", "relative_intensity": null, "raman_active": true, "kinetic_energy": "O 90%", "motion": "bends SiO₄ groups"}, {"frequency_cm-1": 478, "symmetry": "Ag", "relative_intensity": null, "raman_active": true, "kinetic_energy": "O 73%, Si 27%", "motion": "bends SiO₄ groups"}, {"frequency_cm-1": 479, "symmetry": "Ag", "relative_intensity": null, "raman_active": true, "kinetic_energy": "O 72%, Si 28%", "motion": "bends SiO₄ groups"}, {"frequency_cm-1": 480, "symmetry": "Ag", "relative_intensity": null, "raman_active": true, "kinetic_energy": "O 73%, Si 27%", "motion": "bends SiO₄ groups"}, {"frequency_cm-1": 482, "symmetry": "Au", "relative_intensity": 0, "raman_active": false, "kinetic_energy": "O 91%", "motion": "bends SiO₄ groups"}, {"frequency_cm-1": 483, "symmetry": "Au", "relative_intensity": 0, "raman_active": false, "kinetic_energy": "O 88%", "motion": "bends SiO₄ groups"}, {"frequency_cm-1": 486, "symmetry": "Au", "relative_intensity": 0, "raman_active": false, "kinetic_energy": "O 76%, Si 16%", "motion": "bends SiO₄ groups"}, {"frequency_cm-1": 486, "symmetry": "Au", "relative_intensity": 0, "raman_active": false, "kinetic_energy": "O 85%", "motion": "bends SiO₄ groups"}, {"frequency_cm-1": 487, "symmetry": "Ag", "relative_intensity": null, "raman_active": true, "kinetic_energy": "O 97%", "motion": "bends SiO₄ groups"}, {"frequency_cm-1": 487, "symmetry": "Ag", "relative_intensity": null, "raman_active": true, "kinetic_energy": "O 96%", "motion": "bends SiO₄ groups"}, {"frequency_cm-1": 488, "symmetry": "Au", "relative_intensity": 0, "raman_active": false, "kinetic_energy": "O 71%, Si 21%", "motion": "bends SiO₄ groups"}, {"frequency_cm-1": 490, "symmetry": "Au", "relative_intensity": 0, "raman_active": false, "kinetic_energy": "O 70%, Si 22%", "motion": "bends SiO₄ groups"}, {"frequency_cm-1": 494, "symmetry": "Au", "relative_intensity": 0, "raman_active": false, "kinetic_energy": "O 90%", "motion": "bends SiO₄ groups"}, {"frequency_cm-1": 495, "symmetry": "Au", "relative_intensity": 0, "raman_active": false, "kinetic_energy": "O 91%", "motion": "bends SiO₄ groups"}, {"frequency_cm-1": 497, "symmetry": "Ag", "relative_intensity": null, "raman_active": true, "kinetic_energy": "O 73%, Si 26%", "motion": "bends SiO₄ groups"}, {"frequency_cm-1": 498, "symmetry": "Ag", "relative_intensity": null, "raman_active": true, "kinetic_energy": "O 73%, Si 26%", "motion": "bends SiO₄ groups"}, {"frequency_cm-1": 500, "symmetry": "Ag", "relative_intensity": null, "raman_active": true, "kinetic_energy": "O 74%, Si 26%", "motion": "bends SiO₄ groups"}, {"frequency_cm-1": 512, "symmetry": "Ag", "relative_intensity": null, "raman_active": true, "kinetic_energy": "O 99%", "motion": "bends SiO₄ groups"}, {"frequency_cm-1": 524, "symmetry": "Au", "relative_intensity": 19, "raman_active": false, "kinetic_energy": "O 66%, Si 18%", "motion": "bends SiO₄ groups"}, {"frequency_cm-1": 524, "symmetry": "Au", "relative_intensity": 18, "raman_active": false, "kinetic_energy": "O 66%, Si 18%", "motion": "bends SiO₄ groups"}, {"frequency_cm-1": 528, "symmetry": "Au", "relative_intensity": 19, "raman_active": false, "kinetic_energy": "O 66%, Si 18%", "motion": "bends SiO₄ groups"}, {"frequency_cm-1": 535, "symmetry": "Ag", "relative_intensity": null, "raman_active": true, "kinetic_energy": "O 88%", "motion": "bends SiO₄ groups"}, {"frequency_cm-1": 537, "symmetry": "Ag", "relative_intensity": null, "raman_active": true, "kinetic_energy": "O 88%", "motion": "bends SiO₄ groups"}, {"frequency_cm-1": 539, "symmetry": "Ag", "relative_intensity": null, "raman_active": true, "kinetic_energy": "O 87%", "motion": "bends SiO₄ groups"}, {"frequency_cm-1": 543, "symmetry": "Ag", "relative_intensity": null, "raman_active": true, "kinetic_energy": "O 90%", "motion": "bends SiO₄ groups"}, {"frequency_cm-1": 549, "symmetry": "Ag", "relative_intensity": null, "raman_active": true, "kinetic_energy": "O 89%", "motion": "bends SiO₄ groups"}, {"frequency_cm-1": 550, "symmetry": "Ag", "relative_intensity": null, "raman_active": true, "kinetic_energy": "O 88%", "motion": "bends SiO₄ groups"}, {"frequency_cm-1": 557, "symmetry": "Ag", "relative_intensity": null, "raman_active": true, "kinetic_energy": "O 66%, Si 34%", "motion": "bends SiO₄ groups"}, {"frequency_cm-1": 558, "symmetry": "Au", "relative_intensity": 0, "raman_active": false, "kinetic_energy": "O 75%", "motion": "bends SiO₄ groups"}, {"frequency_cm-1": 560, "symmetry": "Au", "relative_intensity": 0, "raman_active": false, "kinetic_energy": "O 75%", "motion": "bends SiO₄ groups"}, {"frequency_cm-1": 563, "symmetry": "Au", "relative_intensity": 0, "raman_active": false, "kinetic_energy": "O 75%", "motion": "bends SiO₄ groups"}, {"frequency_cm-1": 570, "symmetry": "Au", "relative_intensity": 0, "raman_active": false, "kinetic_energy": "O 81%", "motion": "bends SiO₄ groups"}, {"frequency_cm-1": 572, "symmetry": "Au", "relative_intensity": 0, "raman_active": false, "kinetic_energy": "O 80%", "motion": "bends SiO₄ groups"}, {"frequency_cm-1": 574, "symmetry": "Au", "relative_intensity": 0, "raman_active": false, "kinetic_energy": "O 80%", "motion": "bends SiO₄ groups"}, {"frequency_cm-1": 576, "symmetry": "Ag", "relative_intensity": null, "raman_active": true, "kinetic_energy": "O 75%, Si 23%", "motion": "bends SiO₄ groups"}, {"frequency_cm-1": 579, "symmetry": "Ag", "relative_intensity": null, "raman_active": true, "kinetic_energy": "O 74%, Si 24%", "motion": "bends SiO₄ groups"}, {"frequency_cm-1": 597, "symmetry": "Au", "relative_intensity": 0, "raman_active": false, "kinetic_energy": "O 69%, Si 21%", "motion": "bends SiO₄ groups"}, {"frequency_cm-1": 597, "symmetry": "Au", "relative_intensity": 0, "raman_active": false, "kinetic_energy": "O 69%, Si 22%", "motion": "bends SiO₄ groups"}, {"frequency_cm-1": 600, "symmetry": "Au", "relative_intensity": 0, "raman_active": false, "kinetic_energy": "O 70%, Si 21%", "motion": "bends SiO₄ groups"}, {"frequency_cm-1": 601, "symmetry": "Au", "relative_intensity": 0, "raman_active": false, "kinetic_energy": "O 70%, Si 21%", "motion": "bends SiO₄ groups"}, {"frequency_cm-1": 603, "symmetry": "Ag", "relative_intensity": null, "raman_active": true, "kinetic_energy": "O 77%, Si 22%", "motion": "bends SiO₄ groups"}, {"frequency_cm-1": 604, "symmetry": "Au", "relative_intensity": 0, "raman_active": false, "kinetic_energy": "O 70%, Si 21%", "motion": "bends SiO₄ groups"}, {"frequency_cm-1": 604, "symmetry": "Ag", "relative_intensity": null, "raman_active": true, "kinetic_energy": "O 78%, Si 22%", "motion": "bends SiO₄ groups"}, {"frequency_cm-1": 606, "symmetry": "Ag", "relative_intensity": null, "raman_active": true, "kinetic_energy": "O 78%, Si 21%", "motion": "bends SiO₄ groups"}, {"frequency_cm-1": 642, "symmetry": "Au", "relative_intensity": 0, "raman_active": false, "kinetic_energy": "O 79%", "motion": "bends SiO₄ groups"}, {"frequency_cm-1": 768, "symmetry": "Ag", "relative_intensity": null, "raman_active": true, "kinetic_energy": "O 54%, Si 46%", "motion": "stretches Si–O antisymmetrically"}, {"frequency_cm-1": 777, "symmetry": "Ag", "relative_intensity": null, "raman_active": true, "kinetic_energy": "O 54%, Si 46%", "motion": "stretches Si–O antisymmetrically"}, {"frequency_cm-1": 785, "symmetry": "Ag", "relative_intensity": null, "raman_active": true, "kinetic_energy": "O 56%, Si 44%", "motion": "stretches Si–O antisymmetrically"}, {"frequency_cm-1": 789, "symmetry": "Ag", "relative_intensity": null, "raman_active": true, "kinetic_energy": "O 57%, Si 43%", "motion": "stretches Si–O antisymmetrically"}, {"frequency_cm-1": 800, "symmetry": "Ag", "relative_intensity": null, "raman_active": true, "kinetic_energy": "O 59%, Si 41%", "motion": "stretches Si–O antisymmetrically"}, {"frequency_cm-1": 805, "symmetry": "Au", "relative_intensity": 100, "raman_active": false, "kinetic_energy": "O 58%, Si 42%", "motion": "stretches Si–O antisymmetrically"}, {"frequency_cm-1": 808, "symmetry": "Ag", "relative_intensity": null, "raman_active": true, "kinetic_energy": "O 58%, Si 42%", "motion": "stretches Si–O antisymmetrically"}, {"frequency_cm-1": 813, "symmetry": "Au", "relative_intensity": 33, "raman_active": false, "kinetic_energy": "O 58%, Si 42%", "motion": "stretches Si–O antisymmetrically"}, {"frequency_cm-1": 813, "symmetry": "Ag", "relative_intensity": null, "raman_active": true, "kinetic_energy": "O 60%, Si 40%", "motion": "stretches Si–O antisymmetrically"}, {"frequency_cm-1": 815, "symmetry": "Au", "relative_intensity": 35, "raman_active": false, "kinetic_energy": "O 63%, Si 37%", "motion": "stretches Si–O antisymmetrically"}, {"frequency_cm-1": 819, "symmetry": "Au", "relative_intensity": 18, "raman_active": false, "kinetic_energy": "O 61%, Si 39%", "motion": "stretches Si–O antisymmetrically"}, {"frequency_cm-1": 820, "symmetry": "Au", "relative_intensity": 94, "raman_active": false, "kinetic_energy": "O 62%, Si 38%", "motion": "stretches Si–O antisymmetrically"}, {"frequency_cm-1": 821, "symmetry": "Au", "relative_intensity": 33, "raman_active": false, "kinetic_energy": "O 65%, Si 34%", "motion": "stretches Si–O antisymmetrically"}, {"frequency_cm-1": 823, "symmetry": "Ag", "relative_intensity": null, "raman_active": true, "kinetic_energy": "O 74%, Si 26%", "motion": "stretches Si–O"}, {"frequency_cm-1": 827, "symmetry": "Au", "relative_intensity": 3, "raman_active": false, "kinetic_energy": "O 61%, Si 39%", "motion": "stretches Si–O antisymmetrically"}, {"frequency_cm-1": 831, "symmetry": "Ag", "relative_intensity": null, "raman_active": true, "kinetic_energy": "O 86%", "motion": "stretches Si–O"}, {"frequency_cm-1": 833, "symmetry": "Au", "relative_intensity": 56, "raman_active": false, "kinetic_energy": "O 66%, Si 34%", "motion": "stretches Si–O antisymmetrically"}, {"frequency_cm-1": 836, "symmetry": "Ag", "relative_intensity": null, "raman_active": true, "kinetic_energy": "O 91%", "motion": "stretches Si–O"}, {"frequency_cm-1": 837, "symmetry": "Au", "relative_intensity": 10, "raman_active": false, "kinetic_energy": "O 68%, Si 31%", "motion": "stretches Si–O antisymmetrically"}, {"frequency_cm-1": 838, "symmetry": "Ag", "relative_intensity": null, "raman_active": true, "kinetic_energy": "O 84%, Si 16%", "motion": "stretches Si–O"}, {"frequency_cm-1": 840, "symmetry": "Ag", "relative_intensity": null, "raman_active": true, "kinetic_energy": "O 78%, Si 21%", "motion": "stretches Si–O"}, {"frequency_cm-1": 842, "symmetry": "Au", "relative_intensity": 7, "raman_active": false, "kinetic_energy": "O 82%, Si 17%", "motion": "stretches Si–O"}, {"frequency_cm-1": 845, "symmetry": "Ag", "relative_intensity": null, "raman_active": true, "kinetic_energy": "O 77%, Si 23%", "motion": "stretches Si–O"}, {"frequency_cm-1": 845, "symmetry": "Au", "relative_intensity": 1, "raman_active": false, "kinetic_energy": "O 62%, Si 37%", "motion": "stretches Si–O antisymmetrically"}, {"frequency_cm-1": 848, "symmetry": "Ag", "relative_intensity": null, "raman_active": true, "kinetic_energy": "O 91%", "motion": "stretches Si–O"}, {"frequency_cm-1": 852, "symmetry": "Au", "relative_intensity": 1, "raman_active": false, "kinetic_energy": "O 79%, Si 19%", "motion": "stretches Si–O"}, {"frequency_cm-1": 855, "symmetry": "Au", "relative_intensity": 8, "raman_active": false, "kinetic_energy": "O 83%", "motion": "stretches Si–O"}, {"frequency_cm-1": 857, "symmetry": "Au", "relative_intensity": 9, "raman_active": false, "kinetic_energy": "O 88%", "motion": "stretches Si–O"}, {"frequency_cm-1": 858, "symmetry": "Au", "relative_intensity": 0, "raman_active": false, "kinetic_energy": "O 80%, Si 18%", "motion": "stretches Si–O"}, {"frequency_cm-1": 859, "symmetry": "Ag", "relative_intensity": null, "raman_active": true, "kinetic_energy": "O 65%, Si 35%", "motion": "stretches Si–O antisymmetrically"}, {"frequency_cm-1": 860, "symmetry": "Au", "relative_intensity": 5, "raman_active": false, "kinetic_energy": "O 61%, Si 38%", "motion": "stretches Si–O antisymmetrically"}, {"frequency_cm-1": 864, "symmetry": "Au", "relative_intensity": 6, "raman_active": false, "kinetic_energy": "O 77%, Si 21%", "motion": "stretches Si–O"}, {"frequency_cm-1": 869, "symmetry": "Au", "relative_intensity": 4, "raman_active": false, "kinetic_energy": "O 70%, Si 28%", "motion": "stretches Si–O"}, {"frequency_cm-1": 869, "symmetry": "Ag", "relative_intensity": null, "raman_active": true, "kinetic_energy": "O 68%, Si 32%", "motion": "stretches Si–O antisymmetrically"}, {"frequency_cm-1": 874, "symmetry": "Ag", "relative_intensity": null, "raman_active": true, "kinetic_energy": "O 86%", "motion": "stretches Si–O"}, {"frequency_cm-1": 876, "symmetry": "Au", "relative_intensity": 9, "raman_active": false, "kinetic_energy": "O 56%, Si 44%", "motion": "stretches Si–O antisymmetrically"}, {"frequency_cm-1": 883, "symmetry": "Au", "relative_intensity": 6, "raman_active": false, "kinetic_energy": "O 60%, Si 39%", "motion": "stretches Si–O antisymmetrically"}, {"frequency_cm-1": 886, "symmetry": "Au", "relative_intensity": 41, "raman_active": false, "kinetic_energy": "O 56%, Si 43%", "motion": "stretches Si–O antisymmetrically"}, {"frequency_cm-1": 888, "symmetry": "Au", "relative_intensity": 35, "raman_active": false, "kinetic_energy": "O 57%, Si 43%", "motion": "stretches Si–O antisymmetrically"}, {"frequency_cm-1": 892, "symmetry": "Au", "relative_intensity": 52, "raman_active": false, "kinetic_energy": "O 57%, Si 42%", "motion": "stretches Si–O antisymmetrically"}, {"frequency_cm-1": 917, "symmetry": "Ag", "relative_intensity": null, "raman_active": true, "kinetic_energy": "O 65%, Si 34%", "motion": "stretches Si–O antisymmetrically"}, {"frequency_cm-1": 921, "symmetry": "Ag", "relative_intensity": null, "raman_active": true, "kinetic_energy": "O 65%, Si 34%", "motion": "stretches Si–O antisymmetrically"}, {"frequency_cm-1": 928, "symmetry": "Ag", "relative_intensity": null, "raman_active": true, "kinetic_energy": "O 64%, Si 36%", "motion": "stretches Si–O antisymmetrically"}, {"frequency_cm-1": 935, "symmetry": "Au", "relative_intensity": 0, "raman_active": false, "kinetic_energy": "O 53%, Si 46%", "motion": "stretches Si–O antisymmetrically"}, {"frequency_cm-1": 975, "symmetry": "Ag", "relative_intensity": null, "raman_active": true, "kinetic_energy": "O 62%, Si 38%", "motion": "stretches Si–O antisymmetrically"}, {"frequency_cm-1": 996, "symmetry": "Ag", "relative_intensity": null, "raman_active": true, "kinetic_energy": "O 60%, Si 40%", "motion": "stretches Si–O antisymmetrically"}, {"frequency_cm-1": 998, "symmetry": "Ag", "relative_intensity": null, "raman_active": true, "kinetic_energy": "O 60%, Si 40%", "motion": "stretches Si–O antisymmetrically"}, {"frequency_cm-1": 999, "symmetry": "Ag", "relative_intensity": null, "raman_active": true, "kinetic_energy": "O 59%, Si 40%", "motion": "stretches Si–O antisymmetrically"}]}, "ground_state": {"method": "r²SCAN+U", "program": "dft", "energy_above_hull_meV_per_atom": 0, "magnetic_order": "ferromagnetic", "kind_of_order_is_decided_in_this_method": false}, "notes_on_the_results": {"notes": ["HSE06 gave no electronic permittivity. One of its runs stopped before its end. So PBEsol stood in for HSE06, with a U of 2.4 eV on V. In our tests PBEsol+U's value was 8 to 34% above HSE06's in seven magnets, and 81% in one with a narrow gap, so it doesn't compare well with another crystal's in HSE06.", "The second strongest line, at 820 cm⁻¹, is 94% as strong as the strongest, so a small error could make them change places.", "The Born charges, as means over directions and each element's atoms, are 2.41 for Ca, 3.56 for V, 3.51 for Si and −2.07 for O. A line's dipole needn't follow from the mean Born charges, since their principal values run from −3.09 to −1.53 for O. A flat surface's strongest phonon polariton, at which the permittivity is −1, lies at 947 cm⁻¹, and most of its motion is that of lines of higher frequency than the one at 805 cm⁻¹.", "The remaining notes are on the crystal's structure and ground state.", "The crystal's structure is within 0.1 Å of space group Ia-3d.", "The crystal's relaxation began in space group Ia-3d with 80 atoms in the primitive cell, and didn't keep that symmetry.", "The magnetic order is undecided, since the lowest states are too close to rank with confidence.", "The gap depends on the order: in r²SCAN+U and on the same k-points, another state, with opposed spins and no net moment, has a gap that is 0.13 eV wider."]}, "run_times": {"this_property": ["r²SCAN+U finite-difference Γ-point phonons with their ground state (80 atoms, 3×3×3 k-mesh, spin-polarised): 6.4 h on 16 vCPUs (AMD EPYC).", "r²SCAN+U single point with Berry-phase polarisation, 241 runs (80 atoms, 4×4×4 k-mesh, spin-polarised): 3.0 to 9.6 min each on 16 vCPUs (AMD EPYC), summing to 25 h.", "HSE06 single point, with its SCF unconverged (80 atoms, 18 k-points, spin-polarised): 17 min on 16 vCPUs (AMD EPYC).", "HSE06 single point, unfinished (80 atoms, 18 k-points, spin-polarised): 8.1 h on 16 vCPUs (AMD EPYC).", "PBEsol+U single point, 3 runs (80 atoms, spin-polarised): from 42 s (18 k-points) to 68 s (48 k-points) on 16 vCPUs (AMD EPYC), summing to 2.6 min.", "PBEsol+U search for the lowest filling of the orbitals (80 atoms, 8 k-points, spin-polarised, light settings): 18 min on 16 vCPUs (AMD EPYC).", "PBEsol+U single point with band energies, 2 runs (80 atoms, 48 k-points, spin-polarised): 2.2 min (bands at 30 k-points) and 2.2 min (bands at 36 k-points) on 16 vCPUs (AMD EPYC).", "PBEsol+U DFPT permittivity and Born charges with their ground state (80 atoms, 3×3×3 k-mesh, further k-points of its own for the field's response, spin-polarised): 27 min on 16 vCPUs (AMD EPYC).", "Together these used 646 vCPU-hours."]}}